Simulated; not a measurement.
{"formula": "La2NiIrZn4", "space_group": "Amm2", "property": "optical response and colour of a metal", "method": {"name": "r²SCAN", "program": "dft", "known_error": "In our tests on 21 metals, its reflectance near 633 nm missed the measured one by 4 percentage points in the median, but by 19 to 28 in copper, TiN and AuAl₂, and in an earlier test by 38 in VN."}, "notes": ["The spectrum is that of independent particles, without local fields or spin–orbit coupling. The free electrons' damping isn't calculated, but taken as 0.1 eV. The transitions between bands are smeared by 0.1 eV, and their lifetimes, which would smooth peaks and dips, are left out.", "A reflectance is a flat surface's at normal incidence, and the colour is that of its mirror reflection in daylight. They and ε are means over polarisations. The film is free-standing and has that mean ε, and the sunlight is AM1.5G. The sphere is far smaller than the wavelength, and a value for a range is a mean over photon energy.", "r²SCAN misplaces the f levels of La, so the transitions from or to them are unreliable.", "The lowest plasmon is taken as the first energy at which ε₁ rises through zero with an ε₂ under 2, or under 5 if that zero is sharp. The strongest peak of energy loss can lie far higher. Over 8 eV ε₁ often grazes zero, so the plasmon can be many eV wide, and another zero could have counted. Its energy hasn't been tested against measurement."], "structure": {"cell": {"a": 7.626, "b": 4.051, "c": 9.928}, "sites": [["La", "2a", 0, 0, 0], ["La", "2b", 0.5, 0, 0.1167], ["Ni", "2a", 0, 0, 0.2688], ["Ir", "2b", 0.5, 0, 0.8418], ["Zn", "4c", 0.1902, 0, 0.7181], ["Zn", "4c", 0.2916, 0, 0.3929]], "relaxed_in": "r²SCAN", "starting_structure": "a calculated one from the Open Quantum Materials Database"}, "values": {"unscreened_plasma_energy_of_free_electrons_eV": 3.85, "least_unscreened_plasma_energy_over_polarisations_eV": 2.85, "polarisation_of_plasmon_and_onset": "along b", "lowest_plasmon_eV": 12.91, "interband_onset_eV": null, "reflectance_percent": {"450 nm": 52, "550 nm": 54, "633 nm": 51, "650 nm": 51}, "permittivity_at_633_nm": {"ε1": 3.3, "ε2": 19}, "interband_ε2": {"0.5 eV": 57, "0.75 eV": 35, "1 eV": 30, "1.25 eV": 24, "1.5 eV": 24, "2 eV": 19, "3 eV": 15, "5 eV": 6.9}, "colour_CIELAB": {"L*": 78, "a*": -2, "b*": 0, "C*": 2}, "sunlight_absorbed_by_an_opaque_piece_percent": 43, "daylight_through_a_10_nm_film_percent": 22, "width_of_hyperbolic_range_eV": 0.0, "absorption_of_a_small_sphere_in_water_um2_per_um3": {"400 to 700 nm": 15, "700 to 1350 nm": 5.9}, "mean_interband_ε2_from_800_to_2500_nm": 32}, "ground_state": {"method": "r²SCAN", "program": "dft", "energy_above_hull_meV_per_atom": 10, "magnetic_order": "none"}, "notes_on_the_results": {"notes": ["The free electrons' plasma energy is 3.85 eV (3.7 along a, 4.7 along b and 2.9 along c). The plasmon is given for light polarised along b, where the crystal conducts best. That polarisation's ε₁ first rises through zero at 1.31 eV, but with an ε₂ of 26 that is too damped to count as a plasmon. The lowest zero that is sharp, or has little loss, is the plasmon at 12.91 eV.", "For light polarised along b, the ε₂ of the transitions between bands is already over 1 at 0.3 eV, the lowest energy that is looked at, so no onset is given. A clear window, in which it stays under 1 just above the plasmon, is looked for only where the plasmon lies under 5 eV.", "At 633 nm, by axis, ε is 2.1 + 14i along a, −3.3 + 20i along b and 11 + 23i along c. Depending on the polarisation, it reflects 46% along a, 57% along b and 51% along c, a contrast of 11 points.", "The absorption of a small sphere of it in water has no strong, clear peak between 0.5 and 5 eV, but rises to 73 μm² per μm³ by 5 eV. The sphere's plasmon needs ε₁ near −3.5 and a small ε₂.", "From 0.53 eV to 2.57 eV, ε₁ is negative for one polarisation and positive for another, and that is the widest of several such stretches. But to count as hyperbolic it has to be larger in size than ε₂ in both, and no such range is 0.05 eV wide. Within that stretch it comes nearest at 1.36 eV, where ε is −6.3 + 19i along a, 0.72 + 28i along b and 9.0 + 27i along c."]}, "run_times": {"this_property": ["r²SCAN single point with independent-particle optics (8 atoms, 432 k-points, 216-point k-mesh for the optics, 133 bands, k·p interpolation between the k-points): 2.2 min on 4 vCPUs (AMD EPYC)."]}}